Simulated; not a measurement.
{"formula": "PrCuAl3", "space_group": "I4mm", "property": "surface energy and work function", "of": {"face": "(0 0 1)", "terminations": ["Pr, with Al at 0.98 Å beneath it as cut", "Cu, with 2 Al at 1.23 Å beneath it as cut"]}, "method": {"name": "r²SCAN on a slab", "program": "our DFT code", "known_error": "In our r²SCAN tests, work functions were 0.2 eV too low on average and up to 0.7 (37 faces of 16 crystals), and five elements' mean surface energies within 21% of measurement; compounds' are untested."}, "notes": ["The surface stress is rough: in our test on one face of a metal, it went from 0.8 to 1.9 N/m with the mesh and the thickness.", "The cut breaks 22.2 Pr–Al (3.39 Å), 22.2 Pr–Cu (3.32 Å) and 5.6 Cu–Al (2.40 Å) bonds per nm², for the two new faces together.", "The slab's two sides differ, so its energy and stress are their means, and any pair of numbers is in the order of the terminations.", "The slab is bare and stoichiometric. A learned potential (PET-OMat) chose its cut and starting positions, from which r²SCAN relaxed it, with its middle held. A reconstruction may have been missed, and no other thickness was tried.", "The remaining notes are on the crystal's structure and ground state.", "Pr is calculated as trivalent, with its 4f electrons held in the core, so their moment and levels are left out. Its PAW file is pslibrary's, regenerated with an added f projector that was set by agreement with VASP."], "values": {"mean_surface_energy_J_per_m2": 1.53, "work_function_eV": [2.87, 4.44], "mean_tensile_surface_stress_averaged_over_directions_N_per_m": 0.4, "outer_atoms_move_out_from_slab_middle_A": [{"Pr": -0.2}, {"Cu": -0.05}]}, "structure": {"cell": {"a": 4.244, "c": 10.603}, "sites": [["Pr", "2a", 0, 0, 0], ["Cu", "2a", 0, 0, 0.3665], ["Al", "2a", 0, 0, 0.5926], ["Al", "4b", 0, 0.5, 0.2507]], "relaxed_in": "r²SCAN", "starting_structure": "a calculated one from the Materials Project", "slab": {"atoms": 15, "thickness_A": 15.9, "surface_cell": {"a": 4.24, "b": 4.24, "gamma": 90.0}}}, "ground_state": {"method": "r²SCAN", "program": "our DFT code", "energy_above_hull_meV_per_atom": 0, "magnetic_order_without_4f_moments": "none"}, "run_times": {"this_property": ["The learned potential PET-OMat, first guess at the structure, which DFT may not use (5 atoms): 8 s on 4 vCPUs (AMD EPYC).", "The learned potential PET-OMat, screening and relaxations of candidate slabs, 3 runs (at most 112 atoms): from 28 s (1 face) to 2.4 min (12 faces) on 16 vCPUs, summing to 3.4 min.", "Our DFT code, r²SCAN relaxation in a fixed cell, 4 runs (cell with vacuum): from 14 s (15 atoms, 81 k-points, 5 steps) to 77 s (40 atoms, 36 k-points, 4 steps) on 16 vCPUs (AMD EPYC), summing to 2.6 min.", "Our DFT code, r²SCAN single point, 4 runs: from 23 s (10 atoms, 1,105 k-points) to 64 s (40 atoms, 65 k-points, cell with vacuum) on 16 vCPUs, summing to 2.7 min.", "Our DFT code, r²SCAN single point, 4 runs: from 15 s (5 atoms, 13×13×13 k-mesh) to 61 s (5 atoms, 2,025 k-points) on 4 vCPUs (AMD EPYC), summing to 2.6 min.", "Together these used 2.5 vCPU-hours.", "These runs were for 4 cuts of its faces together."]}}